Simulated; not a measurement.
{"formula": "CuP4Se3I", "space_group": "Cmce", "property": "band gap", "method": {"name": "HSE06, without phonons or spin–orbit coupling, but for the values that name the coupling", "program": "dft", "known_error": "In our tests on 80 compounds of Cu or Ag, HSE06 missed the measured gap by 0.35 eV on average, and was usually too narrow."}, "notes": ["The change that spin–orbit coupling makes to the gap is from HSE06 made self-consistent with it.", "The remaining notes are on the crystal's structure and ground state.", "r²SCAN binds monovalent Cu in halides too weakly against divalent Cu and the metal, by 0.3 to 0.5 eV for each Cu atom in our tests against measurement. So it makes the real CuCl, CuBr and CuI unstable, and halides with less Cu too stable."], "values": {"band_gap_eV": 1.83, "gap_type": "direct", "valence_top_at": "Γ", "conduction_bottom_at": "Γ", "least_direct_gap_eV": 1.83, "band_gap_with_spin_orbit_eV": 1.77, "least_direct_gap_with_spin_orbit_eV": 1.77}, "structure": {"cell": {"a": 7.731, "b": 22.562, "c": 10.627}, "sites": [["Cu", "8d", 0.1978, 0, 0], ["P", "8f", 0, 0.1161, 0.2862], ["P", "8f", 0, 0.2201, 0.5304], ["P", "16g", 0.1437, 0.0805, 0.4557], ["Se", "8f", 0, 0.215, 0.3174], ["Se", "16g", 0.2234, 0.1586, 0.5728], ["I", "8f", 0, 0.0337, 0.8132]], "relaxed_in": "r²SCAN+rVV10", "starting_structure": "a calculated one from the Materials Project"}, "ground_state": {"method": "r²SCAN+rVV10", "program": "dft", "energy_above_hull_meV_per_atom": 29, "band_gap_eV": 1.14, "band_gap_with_spin_orbit_eV": 1.1, "magnetic_order": "none"}, "run_times": {"this_property": ["HSE06 single point with band energies (36 atoms, 6 k-points, bands at 4 k-points): 34 s on 32 vCPUs (AMD EPYC).", "HSE06 single point (36 atoms, 6 k-points): 23 s on 32 vCPUs (AMD EPYC).", "HSE06+SOC single point (36 atoms, 6 k-points): 3.3 min on 32 vCPUs (AMD EPYC).", "Together these used 2.3 vCPU-hours."]}}